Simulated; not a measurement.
{"formula": "Hg7CdH12", "space_group": "P-1", "property": "Bader charges", "method": {"name": "r²SCAN, with Bader's analysis of the density", "program": "our DFT code", "known_error": "In our tests on over 100 crystals, our DFT code's and VASP's mean charges of an element differed by 0.01 e in the median, and by about 0.3 e at most, in perchlorates, where our DFT code's match a calculation with all the electrons."}, "notes": ["A Bader charge is not an oxidation state: in a salt it's usually smaller, and in an alloy it also counts how the atoms share the space.", "Our own script averages the atoms' charges, and gives any maximum of the density on a bond between two like atoms of a non-metal or metalloid to those atoms.", "Electrons between the atoms, as in an electride, count as an atom's unless the density has a maximum there.", "The values leave out spin–orbit coupling."], "values": {"mean_charges_e": {"Hg": -0.02, "Cd": 0.33, "H": -0.01}, "mean_basin_volumes_Å3": {"Hg": 33.3, "Cd": 24.7, "H": 8.0}}, "structure": {"cell": {"a": 6.438, "b": 7.749, "c": 8.183, "alpha": 62.75, "beta": 91.19, "gamma": 79.06}, "sites": [["Hg", "1a", 0, 0, 0], ["Hg", "2i", 0.2221, 0.308, 0.1033], ["Hg", "2i", 0.3861, 0.5959, 0.2178], ["Hg", "2i", 0.4705, 0.1707, 0.5674], ["Cd", "1d", 0.5, 0, 0], ["H", "2i", 0.0307, 0.1535, 0.5352], ["H", "2i", 0.0613, 0.4583, 0.6942], ["H", "2i", 0.0588, 0.8647, 0.4069], ["H", "2i", 0.1458, 0.4553, 0.6338], ["H", "2i", 0.1923, 0.7585, 0.7892], ["H", "2i", 0.2838, 0.7821, 0.7341]], "relaxed_in": "r²SCAN", "starting_structure": "a calculated one from the Alexandria database"}, "ground_state": {"method": "r²SCAN", "program": "our DFT code", "energy_above_hull_meV_per_atom": 70, "magnetic_order": "none"}, "run_times": {"this_property": ["Our DFT code, r²SCAN single point with Bader charges (20 atoms, 288 k-points): 29 s on 16 vCPUs (Intel Xeon)."]}}